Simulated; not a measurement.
{"formula": "LaY3Al4O12", "space_group": "R32", "property": "band gap under pressure", "method": {"name": "r²SCAN, from cells of slightly less and more volume with the shape and atoms relaxed, at 0 K", "program": "dft", "known_error": "In our tests of r²SCAN on nine mostly stiff crystals without moments, the gap's dE/d ln V was on average 1.0 eV from the measured one and its dE/dP 7 meV per GPa, though a soft crystal's error per GPa can be many times that."}, "notes": ["The remaining notes are on the crystal's structure and ground state.", "The gap in r²SCAN is typically 20 to 30% too narrow, by our tests."], "caution": "Some of these results are doubtful; see the notes after them.", "values": {"gap_slope_with_pressure_meV_per_GPa": 4.6, "gap_slope_with_log_volume_eV": -0.96, "least_direct_gap_slope_with_log_volume_eV": null, "hydrostatic_bulk_modulus_GPa": 208}, "structure": {"cell": {"a": 5.29, "c": 25.536}, "sites": [["La", "3a", 0, 0, 0], ["Y", "3b", 0, 0, 0.5], ["Y", "6c", 0, 0, 0.2491], ["Al", "6c", 0, 0, 0.1258], ["Al", "6c", 0, 0, 0.3757], ["O", "9d", 0.4523, 0, 0], ["O", "9e", 0.4273, 0, 0.5], ["O", "18f", 0.0031, 0.5731, 0.2485]], "relaxed_in": "r²SCAN", "starting_structure": "a guess, made by putting other elements into another crystal's structure, and relaxing or resizing it with learned potentials"}, "ground_state": {"method": "r²SCAN", "program": "dft", "energy_above_hull_meV_per_atom": 30, "band_gap_eV": 5.37, "magnetic_order": "none"}, "notes_on_the_results": {"notes": ["With 2% less and more volume (steps of 0.02 in ln V), and the shape and atoms relaxed, the pressure changes by +4.34 and −3.99 GPa, which is a bulk modulus of 208 GPa. Each 1% of volume changes a by 0.31% and c by 0.37%.", "The r²SCAN gap changes by +18 meV when squeezed and by −21 meV when stretched, so dE/d ln V is −0.96 eV and dE/dP is 4.6 meV per GPa.", "The least direct gap is given no slope, since the cell folds the bands of a smaller one.", "Its elastic constants didn't settle whether the structure is mechanically stable, and these results are for it with its symmetry kept.", "A slope of under 1 eV in the volume is within the method's error, so even its sign is unsure."]}, "run_times": {"this_property": ["r²SCAN relaxation in a fixed cell, 5 runs (20 atoms, 196 k-points): from 8 s (1 step) to 18 s (4 steps) on 16 vCPUs (AMD EPYC), summing to 63 s.", "r²SCAN single point with band energies, 3 runs (20 atoms, 49 k-points, bands at 29 k-points): 13 to 14 s each on 4 vCPUs (AMD EPYC), summing to 40 s.", "Together these used 19 vCPU-minutes."]}}